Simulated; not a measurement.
{"formula": "CsSmW2O8", "space_group": "P-3m1", "property": "effective masses", "method": {"name": "r²SCAN without spin–orbit coupling or phonons, as the bare bands' conductivity masses, averaged over each edge's carriers at 300 K", "program": "Our DFT code and BoltzTraP2 26.3.1"}, "notes": ["A carrier's mass is the harmonic mean over directions.", "The distance to the next band is the least at one k-point, among the states within 0.1 eV of the edge.", "Spin–orbit coupling on its heavy atoms can change the masses markedly.", "Real 4f levels, which are left out, can lie within the gap, and then take the place of a band edge.", "The remaining notes are on the crystal's structure and ground state.", "Sm is calculated as trivalent, with its 4f electrons held in the core, so their moment and levels are left out. Its PAW file is pslibrary's, regenerated with an added f projector that was set by agreement with VASP.", "Sm's empty 4f level may really lie below the conduction band, and narrow the gap.", "The gap in r²SCAN is usually too narrow, unless a real 4f level lies inside it.", "With spin–orbit coupling a gap in r²SCAN is usually too narrow, so it needn't be nearer the real one than the gap without.", "The ground state's values with spin–orbit coupling are our DFT code's without it, plus the changes that VASP finds in r²SCAN, since our DFT code can't add it with our PAW files that hold 4f electrons in the core."], "caution": "Some of these results are doubtful; see the notes after them.", "structure": {"cell": {"a": 6.098, "c": 8.249}, "sites": [["Cs", "1a", 0, 0, 0], ["Sm", "1b", 0, 0, 0.5], ["W", "2d", "1/3", "2/3", 0.2584], ["O", "2d", "1/3", "2/3", 0.0477], ["O", "6i", 0.1728, 0.8272, 0.3282]], "relaxed_in": "r²SCAN", "starting_structure": "a calculated one from the Open Quantum Materials Database"}, "values": {"electron_mass_mₑ": 1.3, "electron_masses_by_direction_mₑ": {"in the ab plane": 0.98, "along c": 5.3}, "electron_density_of_states_mass_mₑ": 2.4, "effective_density_of_conduction_states_at_300_K_per_cm3": 9.2e+19, "conduction_bottom_at": "Γ", "distance_to_the_next_conduction_band_eV": 0.0, "hole_mass_mₑ": 5.4, "hole_masses_by_direction_mₑ": {"in the ab plane": 5.5, "along c": 5.3}, "hole_density_of_states_mass_mₑ": 12, "effective_density_of_valence_states_at_300_K_per_cm3": 1.1e+21, "valence_top_at": "M", "distance_to_the_next_valence_band_eV": 0.0}, "ground_state": {"method": "r²SCAN", "program": "our DFT code", "energy_above_hull_meV_per_atom": 44, "magnetic_order_without_4f_moments": "none"}, "notes_on_the_results": {"notes": ["Two bands meet at the conduction bottom, to within 5 meV.", "The remaining notes are on the crystal's structure and ground state.", "The crystal lies 44 meV per atom above another structure of this formula, one from the Materials Project in space group C2/c.", "The ground state's band edges weren't searched for again with spin–orbit coupling, so its gap with that may be too wide."], "on_the_method": {"known_error": "We have no test on bands as narrow as its holes', whose masses depend strongly on the functional, and whose real carriers often hop as small polarons."}}, "run_times": {"this_property": ["Our DFT code, r²SCAN single point with band energies (12 atoms, 36 k-points, bands at 31 k-points): 12 s on 4 vCPUs (Intel Xeon).", "Our DFT code, r²SCAN single point with band energies, 4 runs (12 atoms, 36 k-points): from 6 s (bands at 199 k-points) to 18 s (bands at 320 k-points) on 16 vCPUs, summing to 50 s.", "BoltzTraP2, band interpolation and Boltzmann transport (12 atoms, 8 bands, 282 irreducible k-points): 6 s on 4 vCPUs (AMD EPYC).", "Together these used 15 vCPU-minutes."]}}